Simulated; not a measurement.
{"formula": "CsRbNpO4", "space_group": "I4mm", "property": "magnetic ordering temperature, exchange couplings and magnons", "method": {"name": "r²SCAN+U (U = 1 eV on Np) fit to collinear orders' energies, with a classical Monte Carlo", "program": "The DFT code and UppASD 6.0.2", "known_error": "Our tests had too few crystals with such spins to give its error."}, "notes": ["The couplings are from the energies of collinear orders, with the relaxed crystal held. 14 runs were made, in cells of up to 28 atoms. The k-meshes have 16 to 36 points.", "The Curie–Weiss temperature is much rougher than an ordering temperature, and can have the wrong sign where couplings compete.", "With the same couplings, quantum spins S would have mean-field and Curie–Weiss temperatures (S + 1)/S times as large as these classical ones.", "With a U the couplings and magnons may still be too strong. Classical spins order too low, which can hide that in the temperature.", "The remaining notes are on the crystal's structure and ground state.", "The ground state's moments on neptunium are the spins alone, without the orbital moments that spin–orbit coupling brings. The real moments on neptunium, and their order, may be quite different, or they may vanish.", "With spin–orbit coupling a gap in r²SCAN+U is usually too narrow, so it needn't be nearer the real one than the gap without.", "r²SCAN+U can choose the wrong magnetic order, or give one to a crystal that really has none."], "caution": "Some of these results are doubtful; see the notes after them.", "structure": {"cell": {"a": 4.361, "c": 14.505}, "sites": [["Cs", "2a", 0, 0, 0], ["Rb", "2a", 0, 0, 0.3041], ["Np", "2a", 0, 0, 0.6594], ["O", "2a", 0, 0, 0.5284], ["O", "2a", 0, 0, 0.7903], ["O", "4b", 0, 0.5, 0.1603]], "relaxed_in": "r²SCAN+U (U = 1 eV on Np)", "starting_structure": "a calculated one from the Alexandria database"}, "values": {"neel_temperature_K": null}, "ground_state": {"method": "r²SCAN+U", "program": "dft", "energy_above_hull_meV_per_atom": 5, "magnetic_order": "antiferromagnetic"}, "notes_on_the_results": {"notes": ["Because of the f moments of Np, none of the figures below is given as a value.", "They are fitted to E = −Σ J e·e over pairs of unit vectors, so a positive J favours parallel spins. There are 4 couplings, out to 8.7 Å, which take in those of longer bonds. The fit misses the energies by 0.01 meV per spin, where those energies span 14 meV per spin. The spins are Np 1.0 μB, by the orders' net moments. Spin–orbit coupling is left out, and the functional describes the f moments of Np badly, so what follows may be far from the truth.", "The chief couplings in meV, each with the first atom's number of such neighbours and how their spins lie: Np–Np −3.44 (4 at 4.36 Å, opposed), +0.02 (4 at 6.17 Å, parallel), 0.00 (8 at 7.88 Å, half opposed), −0.02 (4 at 8.72 Å, parallel).", "All of one atom's couplings add up to: Np +13.8 meV. In such a sum each counts as positive where it favours this order. In the model, parallel spins lie 14 meV per spin above this order, with the structure held.", "In the model this order is stable against every small turn, so no spiral, canting or other order lies lower.", "In a classical Monte Carlo (UppASD) it orders at 22 K, against 53 K in mean field. In one direction its order has next to no stiffness, since its layers or chains are hardly coupled or since couplings cancel, and a lone layer or chain of such spins never quite orders. So the Monte Carlo's figure is only an estimate: the temperature at which the order spreads across the finite sample that was simulated, or across one of its layers. Whether and where the real crystal orders would depend on its anisotropy and on quantum fluctuations, which are left out. The Curie–Weiss temperature is −53 K for these classical spins.", "Magnons, by UppASD's linear spin-wave theory without anisotropy: their band is 28 meV wide, and long waves travel at 13 km/s in the fastest direction. The long waves' speed in the slowest direction couldn't be settled."]}, "run_times": {"this_property": ["r²SCAN+U single point, 10 runs (spin-polarised): from 28 s (14 atoms, 32 k-points) to 2.6 min (28 atoms, 24 k-points) on 4 vCPUs (Intel Xeon), summing to 13 min.", "r²SCAN+U single point, 4 runs (28 atoms, spin-polarised): from 15 s (24 k-points) to 29 s (18 k-points) on 16 vCPUs, summing to 93 s.", "UppASD, classical Heisenberg Monte Carlo temperature scan with the model's ground state and spin waves (2 spins and 20 couplings per cell, supercells of some thousands of spins): 40 s on 16 vCPUs (AMD EPYC).", "Together these used 89 vCPU-minutes."]}}